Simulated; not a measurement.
{"formula": "CuZr4S8", "space_group": "F-43m", "property": "electric field gradients and quadrupole couplings", "method": {"name": "r²SCAN", "program": "dft", "known_error": "In our tests on 74 crystals, 83 quadrupole couplings of various elements lay typically 10% from the measured ones, and within 25% four times in five, though small ones can be far off."}, "notes": ["The gradients are for atoms at rest. Vzz is the tensor's principal value of largest size. A coupling is the size of eQVzz/h, for the isotope's tabulated quadrupole moment Q (Stone, IAEA, INDC(NDS)-0833, 2021). A site's number counts its element's sites in the structure's order."], "caution": "Some of these results are doubtful; see the notes after them.", "values": {"sites": {"Cu": {"Vzz_1e21_V_per_m2": 0.0}, "Zr": {"Vzz_1e21_V_per_m2": 1.57, "asymmetry": 0.0, "isotope": "91Zr", "quadrupole_coupling_size_MHz": 6.69, "highest_NQR_line_MHz": 2.01}, "S1": {"Vzz_1e21_V_per_m2": 2.79, "asymmetry": 0.0, "Vzz_axis": "along ⟨111⟩ (towards a neighbouring Cu)", "isotope": "33S", "quadrupole_coupling_size_MHz": 4.68, "highest_NQR_line_MHz": 2.34}, "S2": {"Vzz_1e21_V_per_m2": -0.16, "asymmetry": 0.0, "Vzz_axis": "along ⟨111⟩", "isotope": "33S", "quadrupole_coupling_size_MHz": 0.273, "highest_NQR_line_MHz": 0.137}}}, "structure": {"cell": {"a": 10.42}, "sites": [["Cu", "4a", 0, 0, 0], ["Zr", "16e", 0.3772, 0.3772, 0.3772], ["S", "16e", 0.1273, 0.1273, 0.1273], ["S", "16e", 0.6221, 0.6221, 0.6221]], "relaxed_in": "r²SCAN", "starting_structure": "a calculated one from the Materials Project"}, "ground_state": {"method": "r²SCAN", "program": "dft", "energy_above_hull_meV_per_atom": 0, "magnetic_order": "none"}, "notes_on_the_results": {"notes": ["At S2, a coarser mesh of k-points changes the gradient by 21%.", "By Löwdin's projections, S1's p orbital along the axis of Vzz holds 1.59 electrons, and the two across it 1.59 each on average; S2's p orbital along the axis of Vzz holds 1.55 electrons, and the two across it 1.53 each on average. These counts move charge from anions to cations, so they compare only between sites with like neighbours, and to about 0.03 electron. In our tests an imbalance of under 0.2 electron followed the gradient poorly.", "At Zr, a coarser mesh of k-points may change the gradient by up to a quarter, or by 0.04 × 10²¹ V/m² where it is small.", "The remaining notes are on the crystal's structure and ground state.", "The ground state's Fermi level lies about 0.6 eV above a gap of about 0.5 eV, with 1 electron between them for every 13 atoms."]}, "run_times": {"this_property": ["r²SCAN single point with electric field gradients, 2 runs (13 atoms): 14 s (7×7×7 k-mesh) and 25 s (9×9×9 k-mesh) on 4 vCPUs (AMD EPYC).", "r²SCAN single point (13 atoms, 7×7×7 k-mesh): 23 s on 4 vCPUs (Intel Xeon).", "Together these used 4.1 vCPU-minutes."]}}